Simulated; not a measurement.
{"formula": "ZrZn11", "space_group": "I4_1/amd", "property": "electric field gradients and quadrupole couplings", "method": {"name": "r²SCAN", "program": "dft", "known_error": "In our tests on 74 crystals, 83 quadrupole couplings of various elements lay typically 10% from the measured ones, and within 25% four times in five, though small ones can be far off."}, "notes": ["The gradients are for atoms at rest. Vzz is the tensor's principal value of largest size. A coupling is the size of eQVzz/h, for the isotope's tabulated quadrupole moment Q (Stone, IAEA, INDC(NDS)-0833, 2021). A site's number counts its element's sites in the structure's order."], "caution": "Some of these results are doubtful; see the notes after them.", "values": {"sites": {"Zr": {"Vzz_1e21_V_per_m2": null}, "Zn1": {"Vzz_1e21_V_per_m2": -1.07, "asymmetry": 0.0, "Vzz_axis": "along c", "isotope": "67Zn", "quadrupole_coupling_size_MHz": 3.16, "highest_NQR_line_MHz": 0.949}, "Zn2": {"Vzz_1e21_V_per_m2": 3.03, "asymmetry": 0.88, "Vzz_axis": "at 57° to its shortest bond (to Zn)", "isotope": "67Zn", "quadrupole_coupling_size_MHz": 8.93, "highest_NQR_line_MHz": 2.41}, "Zn3": {"Vzz_1e21_V_per_m2": -2.03, "asymmetry": 0.88, "Vzz_axis": "at 69° to its shortest bond (to Zn)", "isotope": "67Zn", "quadrupole_coupling_size_MHz": 5.99, "highest_NQR_line_MHz": 1.62}}}, "structure": {"origin_choice": 2, "cell": {"a": 10.289, "c": 6.653}, "sites": [["Zr", "4a", 0, 0.75, 0.125], ["Zn", "4b", 0, 0.25, 0.375], ["Zn", "8d", 0, 0, 0.5], ["Zn", "32i", 0.1205, 0.0464, 0.1739]], "relaxed_in": "r²SCAN", "starting_structure": "a calculated one from the Alexandria database"}, "ground_state": {"method": "r²SCAN", "program": "dft", "energy_above_hull_meV_per_atom": 45, "magnetic_order": "none"}, "notes_on_the_results": {"notes": ["In 10²¹ V/m², Vzz comes out as −0.15 (asymmetry 0.00) at Zr. That isn't given as a value, since it changes much with the k-points.", "Where the asymmetry is near 1, Vzz's sign and axis say little."]}, "run_times": {"this_property": ["r²SCAN single point with electric field gradients, 2 runs (24 atoms): 12 s (256 k-points) and 27 s (640 k-points) on 16 vCPUs (AMD EPYC)."]}}